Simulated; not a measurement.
{"formula": "RaSr2Mn2Si4O14", "space_group": "C2", "property": "band gap and magnetic moments under pressure", "method": {"name": "r²SCAN+U (U = 1.7 eV on Mn), from cells of slightly less and more volume with the shape and atoms relaxed, at 0 K", "program": "dft", "known_error": "In our tests of r²SCAN on nine mostly stiff crystals without moments, the gap's dE/d ln V was on average 1.0 eV from the measured one and its dE/dP 7 meV per GPa, though a soft crystal's error per GPa can be many times that, and those tests say nothing of a magnet's slopes."}, "notes": ["The slopes leave out spin–orbit coupling, which can change them.", "The remaining notes are on the crystal's structure and ground state.", "Nearly all the compounds of Ra from which the hull is built are copies of like elements' compounds, so a missing competing phase is likelier than usual.", "In our tests on oxides, the gap in r²SCAN with a U missed measured ones by 0.5 eV on average, and was about as often too wide as too narrow.", "r²SCAN+U can choose the wrong magnetic order, or give one to a crystal that really has none."], "caution": "The crystal's structure or ground state is in some doubt; see the notes after the results.", "structure": {"cell": {"a": 14.767, "b": 7.817, "c": 5.181, "beta": 93.19}, "sites": [["Ra", "2a", 0, -0.0007, 0], ["Sr", "4c", 0.2032, 0.3218, 0.9811], ["Mn", "2a", 0, 0.5256, 0], ["Mn", "2b", 0, 0.3348, 0.5], ["Si", "4c", 0.1312, 0.6492, 0.4616], ["Si", "4c", 0.1756, 0.0272, 0.5116], ["O", "4c", 0.0593, 0.35, 0.1927], ["O", "4c", 0.0631, 0.6985, 0.2202], ["O", "4c", 0.0987, 0.1452, 0.6274], ["O", "4c", 0.0986, 0.5116, 0.6685], ["O", "4c", 0.1621, 0.8279, 0.6192], ["O", "4c", 0.1872, 0.0319, 0.2078], ["O", "4c", 0.2268, 0.5836, 0.3306]], "relaxed_in": "r²SCAN+U (U = 1.7 eV on Mn)", "starting_structure": "a guess, made by putting other elements into another crystal's structure, with its cell estimated from like compounds, by learned potentials and a fit to DFT's volumes"}, "values": {"gap_slope_with_pressure_meV_per_GPa": 15.4, "gap_slope_with_log_volume_eV": -1.6, "least_direct_gap_slope_with_log_volume_eV": -1.19, "log_moment_slope_with_log_volume": 0.11, "hydrostatic_bulk_modulus_GPa": 104}, "ground_state": {"method": "r²SCAN+U", "program": "dft", "energy_above_hull_meV_per_atom": 0, "band_gap_eV": 2.03, "band_gap_with_spin_orbit_eV": 2.02, "magnetic_order": "ferromagnetic", "kind_of_order_is_decided_in_this_method": false}, "notes_on_the_results": {"notes": ["With 2% less and more volume (steps of 0.02 in ln V), and the shape and atoms relaxed, in the same magnetic order, the pressure changes by +2.19 and −1.96 GPa, which is a bulk modulus of 104 GPa. Each 1% of volume changes a by 0.35%, b by 0.26% and c by 0.39%, and the angles too.", "The r²SCAN+U gap changes by +30 meV when squeezed and by −34 meV when stretched, so dE/d ln V is −1.60 eV and dE/dP is 15.4 meV per GPa.", "The least direct gap changes by +23 meV when squeezed and by −24 meV when stretched, so its dE/d ln V is −1.19 eV and its dE/dP is 11.4 meV per GPa.", "The integral of the spin density's size, which is 0.37 μB per atom, changes by −0.23% when squeezed and by +0.23% when stretched, so d ln m/d ln V is 0.11. The net moment doesn't change.", "The remaining notes are on the crystal's structure and ground state.", "The magnetic order is undecided, since the lowest states are too close to rank with confidence."]}, "run_times": {"this_property": ["r²SCAN+U relaxation in a fixed cell, 7 runs (23 atoms, 147 k-points, spin-polarised): from 99 s (3 steps) to 7.2 min (9 steps) on 16 vCPUs (AMD EPYC), summing to 28 min.", "r²SCAN+U single point with band energies, 3 runs (23 atoms, 147 k-points, spin-polarised): from 50 s (bands at 40 k-points) to 60 s (bands at 55 k-points) on 16 vCPUs (AMD EPYC), summing to 2.7 min.", "Together these used 8.3 vCPU-hours."]}}